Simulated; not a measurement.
{"formula": "Sr2IO6", "space_group": "P4/mnc", "property": "band gap", "method": {"name": "HSE06, without phonons or spin–orbit coupling", "program": "dft", "known_error": "We have no test on such magnets, and in our tests on 44 magnetic insulators of 3d metals HSE06 missed the measured gap by 0.7 eV on average."}, "notes": ["HSE06 with spin–orbit coupling isn't set up here for magnets.", "Spin–orbit coupling, which is left out, may change this gap.", "The remaining notes are on the crystal's structure and ground state.", "Without a U, r²SCAN can turn an insulating oxide or halide with moments into a metal.", "r²SCAN can give a metal moments that are too large, or that the real one lacks, and can choose the wrong order."], "caution": "The crystal's structure or ground state is in some doubt; see the notes after the results.", "structure": {"cell": {"a": 5.574, "c": 8.597}, "sites": [["Sr", "4d", 0, 0.5, 0.25], ["I", "2a", 0, 0, 0], ["O", "4e", 0, 0, 0.2184], ["O", "8h", 0.1637, 0.2918, 0]], "relaxed_in": "r²SCAN", "starting_structure": "a calculated one from the Alexandria database"}, "values": {"band_gap_eV": 0.7, "gap_type": "direct", "valence_top_at": "Γ", "conduction_bottom_at": "Γ", "least_direct_gap_eV": 0.7, "band_gap_with_spin_orbit_eV": null, "sizes_of_the_largest_moments_within_atomic_spheres_μB": {"O": 0.24}}, "ground_state": {"method": "r²SCAN", "program": "dft", "energy_above_hull_meV_per_atom": 139, "band_gap_eV": 0.0, "band_gap_with_spin_orbit_eV": 0.0, "magnetic_order": "ferromagnetic", "kind_of_order_is_decided_in_this_method": false}, "notes_on_the_results": {"notes": ["Both edges belong to the minority spin.", "The structure was relaxed as a metal's, since r²SCAN leaves it no gap.", "The remaining notes are on the crystal's structure and ground state.", "The magnetic order is undecided, since the lowest states are too close to rank with confidence."]}, "run_times": {"this_property": ["HSE06 single point with band energies, 2 runs (18 atoms, 64 k-points, bands at 3 k-points, spin-polarised): 31 to 61 s each on 16 vCPUs (AMD EPYC)."]}}